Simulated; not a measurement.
{"formula": "FeAl2Se3S", "space_group": "P1", "property": "orbital make-up of the electronic states", "method": {"name": "r²SCAN, with Löwdin's projections of the states", "program": "our DFT code", "known_error": "In our tests on 61 crystals, our DFT code and VASP agreed within 0.05 eV on a centre and 1 point on a share nine times in ten, but another choice of orbitals often changes a share by 10 to 60% of itself, and typically moves a centre by 0.1 eV, or by 0.3 for an early metal's d and 0.7 for a metal's p."}, "notes": ["Our DFT code projects the states on free atoms' orbitals, made orthogonal by Löwdin's method, and our own script averages over energy, so counts and shares are approximate.", "A shell's centre is the mean energy of the middle 80% of its filled states, over all its element's atoms, and its marks are the means around their 10% and 90% points. Its count includes its share of the bonds, so a formally empty shell has one too.", "Energies are from the valence-band top, and states are counted down to −12 eV, or −17 for Al 3p, Se 4p and S 3p. A shell may have gaps between its marks, so its centre is a mean and needn't be a level. Weight in a distant band can pull a mark far out, and the centre too.", "The shares of the highest filled and the lowest empty state are means over any states that are degenerate with them. Those within 0.3 eV can differ, since a flatter band nearby can outweigh that state.", "The rest of the states lies in shells that aren't named, such as most elements' outer s, or in no orbital, as between the atoms. Most metals' empty p shells aren't projected on, so their neighbours' counts and shares take in part of that weight.", "These states are calculated without spin–orbit coupling, which would split Se 4p.", "The remaining notes are on the crystal's structure and ground state.", "r²SCAN can choose the wrong magnetic order, or give one to a crystal that really has none."], "caution": "The crystal's structure or ground state is in some doubt; see the notes after the results.", "values": {"filled_shells": {"Fe 3d": {"electrons_per_atom": 6.4, "centre_eV": -3.08, "lower_mark_eV": -4.8, "upper_mark_eV": -0.4}, "Al 3p": {"electrons_per_atom": 1.6, "centre_eV": null, "lower_mark_eV": null, "upper_mark_eV": -2.4}, "Se 4p": {"electrons_per_atom": 4.7, "centre_eV": -3.14, "lower_mark_eV": -5.6, "upper_mark_eV": -1.4}, "S 3p": {"electrons_per_atom": 4.8, "centre_eV": -3.69, "lower_mark_eV": -6.1, "upper_mark_eV": -1.7}}, "shares_within_0.3_eV_of_the_valence_band_top_percent": {"Fe 3d": 85, "Se 4p": 7, "Al 3p": 2, "S 3p": 1, "the rest": 4}, "shares_within_0.3_eV_of_the_conduction_band_bottom_percent": {"Fe 3d": 85, "Se 4p": 5, "Al 3p": 3, "S 3p": 2, "the rest": 6}, "shares_of_the_highest_filled_state_percent": {"Fe 3d": 84, "Se 4p": 9, "Al 3p": 3, "S 3p": 2, "the rest": 2}, "shares_of_the_lowest_empty_state_percent": {"Fe 3d": 88, "Se 4p": 2, "Al 3p": 2, "S 3p": 1, "the rest": 7}}, "structure": {"cell": {"a": 5.559, "b": 5.622, "c": 6.581, "alpha": 115.2, "beta": 114.11, "gamma": 90.72}, "sites": [["Fe", "1a", 0, 0, 0], ["Al", "1a", 0.5156, 0.5148, 0.0051], ["Al", "1a", 0.7574, 0.269, 0.5118], ["Se", "1a", 0.1368, 0.1341, 0.7443], ["Se", "1a", 0.3894, 0.882, 0.2686], ["Se", "1a", 0.8932, 0.4051, 0.2689], ["S", "1a", 0.6382, 0.6209, 0.7582]], "relaxed_in": "r²SCAN", "starting_structure": "a calculated one from the Open Quantum Materials Database"}, "ground_state": {"method": "r²SCAN", "program": "our DFT code", "energy_above_hull_meV_per_atom": 18, "magnetic_order": "antiferromagnetic"}, "notes_on_the_results": {"notes": ["Part of Al 3p lies far down, among the s bands, which pull its lower mark down to −13.6 eV, and can pull its centre too, which comes out at −6.74 eV, so neither is given as a value.", "The remaining notes are on the crystal's structure and ground state.", "Without a U, the gap in r²SCAN of a compound with moments on an open d shell can be several times too narrow."]}, "run_times": {"this_property": ["Our DFT code, r²SCAN single point with density of states (14 atoms, 90 k-points, 720-point k-mesh for the density of states, spin-polarised): 3.9 min on 16 vCPUs (AMD EPYC)."]}}